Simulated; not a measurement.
{"formula": "La6PSe5", "space_group": "C2/m", "property": "plasma frequency and Fermi velocity", "method": {"name": "r²SCAN+rVV10", "program": "The DFT code and BoltzTraP2 26.3.1", "known_error": "In our tests on 28 metals, its plasma frequencies missed the measured ones by 13% in the median and were mostly too high, most of all in the magnets Fe and FeSn, at 1.7 and 2.6 times the measured."}, "notes": ["BoltzTraP2 interpolated the bands from 3757 irreducible k-points. The sums over the Fermi surface are at 300 K, without spin–orbit coupling. The plasma frequency is Drude's, unscreened. All electrons are taken to have one mean free path λ, which isn't calculated. Correlations that make electrons heavier are left out."], "values": {"plasma_frequency_eV": 4.0, "rms_fermi_velocity_1e5_m_per_s": 5.93, "resistivity_times_mean_free_path_1e-16_ohm_m2": 18.9, "lowest_plasma_frequency_eV": 3.72, "highest_plasma_frequency_eV": 4.23, "resistivity_times_mean_free_path_along_best_axis_1e-16_ohm_m2": 17.4, "resistivity_times_mean_free_path_along_worst_axis_1e-16_ohm_m2": 21.0}, "structure": {"cell": {"a": 7.444, "b": 12.905, "c": 7.43, "beta": 109.5}, "sites": [["La", "4i", 0.2416, 0, 0.7574], ["La", "8j", 0.242, 0.1609, 0.242], ["P", "2a", 0, 0, 0], ["Se", "2d", 0, 0.5, 0.5], ["Se", "4g", 0, 0.3334, 0], ["Se", "4h", 0, 0.1694, 0.5]], "relaxed_in": "r²SCAN+rVV10", "starting_structure": "a calculated one from the Alexandria database"}, "ground_state": {"method": "r²SCAN+rVV10", "program": "dft", "energy_above_hull_meV_per_atom": 0, "magnetic_order": "none"}, "notes_on_the_results": {"notes": ["The plasma frequency is 4.23 eV at 7° from a, 4.05 along b and 3.72 at 7° from the normal to the ab plane, with a root mean square of 4.00. On their own k-mesh, these sums have 0.49 states per eV and atom at the Fermi level.", "The resistivity times λ is 17.4 × 10⁻¹⁶ Ω m² at 9° from the normal to the bc plane, 18.7 along b and 21.0 at 9° from c, with a harmonic mean of 18.9."]}, "run_times": {"this_property": ["r²SCAN+rVV10 single point with band energies, 11 runs (12 atoms, 135 k-points): from 19 s (bands at 77 k-points) to 87 s (bands at 1,252 k-points) on 16 vCPUs (AMD EPYC), summing to 8.8 min.", "BoltzTraP2, band interpolation and Boltzmann transport, 4 runs (12 atoms, 6 bands): from 4 s (77 irreducible k-points) to 9 s (1,241 irreducible k-points) on 4 vCPUs (AMD EPYC), summing to 24 s.", "BoltzTraP2, band interpolation and Boltzmann transport (12 atoms, 6 bands, 3,757 irreducible k-points): 43 s on 32 vCPUs (AMD EPYC).", "Together these used 2.8 vCPU-hours."]}}